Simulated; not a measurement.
{"property": "formation energy and charge levels of a defect in a 2D semiconductor or insulator", "host": "monolayer MoS₂ (2H) under 2% biaxial tension", "formula": "MoS2", "defect": "an adatom of Ni", "symbol": "Ni_ad", "series": ["Adatoms on monolayer MoS₂ under 2% biaxial tension, with what is put in changing", "Ni_ad in monolayer MoS₂, with the biaxial strain changing"], "method": "Plane-wave PAW DFT in our DFT code, on a free-standing monolayer that repeats only in its plane, with no symmetry and no vibrations. r²SCAN+rVV10 made 104 rough relaxations in a cell of 48 sites at one k-point, from different sites, remade bonds, random moves and net spins, and from the lowest neutral shapes among 120 relaxations in the learned potential PET-MAD and in another. r²SCAN+rVV10 relaxed the lowest few at each charge in the main cell of 108 sites at Γ, and HSE06, which has no dispersion here, relaxed the lowest few of those, and each charge's shape at the next. r²SCAN+rVV10 also tried HSE06's lowest. rev-vdW-DF2 relaxed only r²SCAN+rVV10's lowest, or failing that HSE06's. Each of these three functionals has its own lattice, which is strained and held. Forces were brought under 0.025 eV/Å. The charges from −2 to +2 were tried. The screened hybrid is a single point on HSE06's structure. It is r²SCAN with a share of exact exchange that follows the sheet's calculated screening, from 6% at short range to 100% at long range. Spin–orbit coupling is only in the values that name it, which are single points with any moment along the normal. Each listed charge's lowest state in the main cell was tested by our DFT code's search for lower electronic states. A charged cell is corrected to a lone defect by our own form of the dielectric-slab correction (after Komsa and others, Phys. Rev. X 4, 031044), with r²SCAN+rVV10's static polarisabilities and the far atoms' potentials.", "lab_check_and_known_error": "This kind missed its lab check for levels, sites and ionisation energies, and passed it for the type of doping. The levels were measured by tunnelling in Mo and W dichalcogenides on substrates, while these sheets are free, and are themselves uncertain by 0.1 to 0.35 eV. With spin–orbit shifts added, HSE06's one-electron levels missed 21 measured depths by 0.30 eV on average (14% of the gap, against a mark of 10%), mostly by being shallower, and ordered 87% of clearly different pairs rightly. Its charge transition levels missed 12 by 0.29 eV (15%), the screened hybrid's by 0.27 (14%), and both ordered only 55% rightly. HSE06 had the measured type of doping in 24 of 26 cases, and the site, shape or spin in 10 of 14, some of them measured on thicker crystals, and two hosts' ionisation energies missed by 3% on average. Before doubtful measurements were set aside those were 25 of 29, 10 of 15 and, for three hosts, 6%. No formation energy was checked against a measurement. In r²SCAN+rVV10, and mostly in Mo and W dichalcogenides, a cell about twice as large moved formation energies and levels by 0.02 eV on average (under 1% of the mean energy or gap), though a shallow carrier's can move by 0.2. In that functional VASP repeated 49 formation energies to 0.02 eV on average (0.7% of their mean size), and 99 levels to under 0.01 eV (0.3% of the gap). In 59 cases from across this kind, a search with three times the starts found an HSE06 state that was over 0.1 eV lower (4% of a typical gap) at 10 of 195 charges, by up to 0.85 eV, though at none in a Mo or W dichalcogenide.", "definitions": "A defect counts as named while its guests stay near their sites and no other atom leaves its own by most of a bond. Other defects of the same atoms, such as swaps, weren't searched in full. Charge transition levels are thermodynamic, between the lowest shapes and spins found at each charge, and include the weakly screened energy of charging a sheet in vacuum. Of the band gaps, only the screened hybrid's and G₀W₀'s have that energy too, so a level just beyond another method's edge (a negative depth) can be inside a free sheet's gap. The screened hybrid's depths can be a few tenths of an eV too large, as its gap is mostly wider than G₀W₀'s and lacks spin–orbit coupling. A substrate or a dielectric would narrow the gap, and make donors and acceptors shallower. A carrier spreads over the cell if its mean weight on the outer half of the atoms is over 60% of that on all. A charge that is only such a carrier isn't counted, and a method that doesn't hold a charge has no value for its levels. A defect that is positive at mid-gap acts as a donor, and one that is negative as an acceptor, while a neutral one may still be a deep trap. There two charges are given where a level lies within 0.1 eV, and a neutral defect's spread carrier counts as given up. The screening length is 2π times the in-plane polarisability. One-electron levels are Kohn–Sham eigenvalues above that method's valence band, aligned by the far atoms with no charge correction. They're among the ten bands on either side of the last filled one, less those that spread over the cell. Without spin or spin–orbit coupling each holds two electrons. HSE06's solid reservoirs have r²SCAN+rVV10's cells, which are scaled to its own minimum unless they hold layers, chains or molecules. In a limit that is rich in one of the host's elements, the monolayer sets the other's, and no further compound is considered. A method in which the monolayer is unstable against its elements has no such limits. Heights count from the bent sheet, and nearest atoms are in Å from the defect's middle, with z along the normal. Moments are Hirshfeld's. A small v is a vacancy.", "notes": ["The functionals differ over magnetic metals, and HSE06 suits them least, so formation energies from metallic Ni are less sure, though the levels don't rest on that. In HSE06, r²SCAN+rVV10 and rev-vdW-DF2 that metal has 0.9, 0.7 and 0.6 μB, and a cohesion of 3.4, 4.8 and 4.9 eV an atom.", "At the charge +2, HSE06 didn't hold a further hole at the defect.", "In r²SCAN+rVV10 the level to the charge -1 lies well inside the conduction band, and isn't listed.", "At the charge -2, r²SCAN+rVV10 didn't hold a further electron at the defect."], "host_values": {"lattice_constants_Å": {"HSE06": [3.213], "r²SCAN+rVV10": [3.236], "rev-vdW-DF2": [3.233]}, "bonds_in_HSE06_Å": {"Mo–S": [2.4]}, "band_gap_eV": {"HSE06": 1.75, "screened hybrid": 2.24, "r²SCAN+rVV10": 1.29, "rev-vdW-DF2": 1.31, "r²SCAN+rVV10 with spin–orbit coupling": 1.29}, "valence_band_from_the_vacuum_eV": {"HSE06": -6.28, "screened hybrid": -6.51, "r²SCAN+rVV10": -6.02, "rev-vdW-DF2": -6.06, "r²SCAN+rVV10 with spin–orbit coupling": -6.01}, "static_screening_length_in_r²SCAN+rVV10_Å": 43.9, "formation_energy_eV_per_formula_unit": {"HSE06": -2.88, "r²SCAN+rVV10": -2.74, "rev-vdW-DF2": -2.64}}, "formation_energy_when_neutral_eV": {"from fcc Ni": {"HSE06": 1.41, "r²SCAN+rVV10": 1.49, "rev-vdW-DF2": 1.37}}, "energy_released_as_the_free_neutral_atom_joins_the_sheet_eV": {"HSE06": 1.96, "r²SCAN+rVV10": 3.36, "rev-vdW-DF2": 3.5}, "charge_with_the_Fermi_level_at_mid_gap": {"HSE06": "+1 or 0", "screened hybrid": "0", "r²SCAN+rVV10": "0", "rev-vdW-DF2": "0"}, "charges_stable_within_the_gap": {"HSE06": [1, 0], "screened hybrid": [1, 0]}, "charge_transition_levels": [{"transition": "(+1/0)", "from_the_vacuum_eV": {"HSE06": -5.46, "screened hybrid": -6.01, "r²SCAN+rVV10": -6.15, "rev-vdW-DF2": -6.28, "r²SCAN+rVV10 with spin–orbit coupling": -6.15}, "above_the_valence_band_eV": {"HSE06": 0.82, "screened hybrid": 0.49, "r²SCAN+rVV10": -0.13, "rev-vdW-DF2": -0.22, "r²SCAN+rVV10 with spin–orbit coupling": -0.13}, "below_the_conduction_band_eV": {"HSE06": 0.93, "screened hybrid": 1.74, "r²SCAN+rVV10": 1.43, "rev-vdW-DF2": 1.53, "r²SCAN+rVV10 with spin–orbit coupling": 1.42}}], "agreement_of_the_methods": "HSE06, r²SCAN+rVV10 and rev-vdW-DF2 agree on the sign of the formation energy from the elements, and span 0.12 eV, or 8% of the largest. HSE06, screened hybrid, r²SCAN+rVV10 and rev-vdW-DF2 agree on its charge at mid-gap, though a level lies close to there. From the vacuum, the 4 functionals' (+1/0) levels span 0.82 eV, or 47% of HSE06's gap.", "states": [{"charge": 1, "method": "HSE06", "net_spin_μB": 1, "structure": "One Ni lies 1.22 Å beyond the sheet's outer plane of atoms, in line with a site of Mo along the normal, with 3 S at 2.25 (×2) and 2.28 Å and 1 Mo at 2.75 Å.", "largest_moments_μB": ["Ni 0.95"], "Bader_charges_e": ["Ni +0.64"], "one_electron_levels_in_the_gap_eV": {"HSE06": [], "r²SCAN+rVV10 with spin–orbit coupling": ["0.31: empty"]}, "charge_correction_eV": 0.83, "nearest_atoms": ["Ni 0.00 0.00 2.78", "S -0.05 1.90 1.58", "S 1.62 -0.99 1.58", "S -1.68 -0.97 1.58", "Mo -0.03 -0.02 0.03"]}, {"charge": 0, "method": "HSE06", "net_spin_μB": 0, "structure": "One Ni lies 0.96 Å beyond the sheet's outer plane of atoms, in line with a site of Mo along the normal, with 3 S at 2.12 Å and 1 Mo at 2.50 Å.", "Bader_charges_e": ["Ni +0.32"], "one_electron_levels_in_the_gap_eV": {"HSE06": ["0.16: filled, 44% on Mo, 32% on S, 24% on Ni"], "r²SCAN+rVV10 with spin–orbit coupling": ["0.01 (×4): filled", "0.15 (×2): filled"]}, "nearest_atoms": ["Ni 0.00 0.00 2.51", "S 0.00 1.91 1.59", "S -1.65 -0.96 1.59", "S 1.65 -0.96 1.59", "Mo 0.00 0.00 0.01"], "next_states_found": [{"higher_by_eV": {"HSE06": 0.26}, "net_spin_μB": 0, "structure": "One Ni lies 0.60 Å beyond the sheet's outer plane of atoms, in a hollow, with 3 S at 2.07 Å and 3 Mo at 2.81 Å."}, {"higher_by_eV": {"HSE06": 0.43}, "net_spin_μB": 2, "structure": "One Ni lies 1.19 Å beyond the sheet's outer plane of atoms, in line with a site of Mo along the normal, with 3 S at 2.24 (×2) and 2.27 Å and 1 Mo at 2.73 Å."}]}], "lowest_neutral_shapes_of_the_search": [{"method": "r²SCAN+rVV10, roughly, in the small cell", "above_the_lowest_eV": 0.0, "net_spin_μB": 0, "structure": "One Ni lies 0.94 Å beyond the sheet's outer plane of atoms, in line with a site of Mo along the normal, with 3 S at 2.11 Å and 1 Mo at 2.50 Å."}, {"method": "r²SCAN+rVV10, roughly, in the small cell", "above_the_lowest_eV": 0.21, "net_spin_μB": 0, "structure": "One Ni lies 0.53 Å beyond the sheet's outer plane of atoms, in a hollow, with 3 S at 2.06 Å and 3 Mo at 2.79 Å."}, {"method": "r²SCAN+rVV10, roughly, in the small cell", "above_the_lowest_eV": 1.92, "net_spin_μB": 0, "structure": "One Ni lies 1.93 Å beyond the sheet's outer plane of atoms, in line with a site of S along the normal, with 1 S at 1.93 Å."}], "run_times": ["r²SCAN+rVV10 single point in our DFT code (48 atoms): 21 s on 4 vCPUs (Intel Xeon).", "r²SCAN+rVV10 rough relaxations of the search, up to eight in turn, in our DFT code, 20 runs (49 atoms): 55 to 2,137 s each on 4 vCPUs (AMD EPYC 9755).", "relaxations with a learned potential, and not DFT (49 atoms): 7 s on one shared H100.", "relaxations with the learned potential PET-MAD, and not DFT (49 atoms): 64 s on 16 vCPUs (Intel Xeon).", "r²SCAN+rVV10 single point in our DFT code, 4 runs (108 to 109 atoms): 36 to 196 s each on 16 vCPUs (Intel Xeon, Intel Xeon 6975P-C).", "r²SCAN+rVV10 relaxation in our DFT code, 11 runs (109 atoms): 73 to 222 s each on 16 vCPUs (AMD EPYC 9755, Intel Xeon 6975P-C, Intel Xeon Platinum 8375C).", "HSE06 single point in our DFT code (108 atoms): 9 s on one H200.", "HSE06 relaxation in our DFT code, 8 runs (109 atoms): 11 to 34 s each on one H100.", "HSE06 search for a lower electronic state in our DFT code, 2 runs (109 atoms): 52 to 80 s each on one H100.", "r²SCAN+rVV10 search for a lower electronic state in our DFT code, 2 runs (109 atoms): 401 to 473 s each on 16 vCPUs (AMD EPYC 9755, Intel Xeon 6975P-C).", "screened hybrid single point in our DFT code (108 atoms): 485 s on 16 vCPUs (AMD EPYC).", "screened hybrid single point with a search for a lower electronic state in our DFT code, 2 runs (109 atoms): 32 to 134 s each on one H100.", "rev-vdW-DF2 single point in our DFT code (108 atoms): 69 s on 16 vCPUs (Intel Xeon).", "rev-vdW-DF2 relaxation with a search for a lower electronic state in our DFT code, 2 runs (109 atoms): 88 to 186 s each on 16 vCPUs (AMD EPYC 9755).", "r²SCAN+rVV10 spin–orbit single point in our DFT code (108 atoms): 188 s on 32 vCPUs (Intel Xeon).", "r²SCAN+rVV10 spin–orbit single point with a search for a lower electronic state in our DFT code, 2 runs (109 atoms): 16 to 32 s each on one H100."]}